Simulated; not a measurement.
{"formula": "ZnGa2O4", "space_group": "Fd-3m", "property": "point defect", "of": {"defect": "Ga vacancy"}, "method": {"name": "HSE06 supercell at one k-point, with the atoms held where r²SCAN left them after a search in PBEsol, and corrected for its size", "program": "VASP 6.6.1, with our DFT code for the band gap and the permittivities, and pydefect 0.10.1 for the correction", "known_error": "This sort of defect wasn't checked systematically, but donors' levels deeper than 0.1 eV were 0.3 eV from measured ones on average, and anion vacancies' 0.5 eV; it binds localised holes less deeply than our study in r²SCAN, by up to 2 eV in the widest gaps."}, "notes": ["At a charge of −1 or above, the vacancy's holes can bond the anions around it in many ways. So further starting structures brought those anions together, or moved one towards the empty site. The most promising new structures, if any, were also relaxed in r²SCAN, and count where it finds them clearly lower. A still lower one isn't ruled out.", "Only the nearest neighbours are listed, so longer bonds may be left out.", "The remaining notes are on the crystal's structure and ground state.", "The gap in r²SCAN is typically 20 to 30% too narrow, by our tests."], "caution": "Some of these results are doubtful; see the notes after them.", "structure": {"origin_choice": 2, "cell": {"a": 8.328}, "sites": [["Zn", "8a", 0.125, 0.125, 0.125], ["Ga", "16d", 0.5, 0.5, 0.5], ["O", "32e", 0.2616, 0.2616, 0.2616]], "relaxed_in": "r²SCAN", "starting_structure": "a calculated one from the Materials Project"}, "values": {"host_band_gap_eV": 4.4, "stable_charges": null, "transition_levels": [{"charges": "+2/+1", "above_valence_band_eV": null, "below_conduction_band_eV": null}, {"charges": "+1/-2", "above_valence_band_eV": null, "below_conduction_band_eV": null}, {"charges": "-2/-3", "above_valence_band_eV": 2.13, "below_conduction_band_eV": 2.27}]}, "ground_state": {"method": "r²SCAN", "program": "our DFT code", "energy_above_hull_meV_per_atom": 0, "magnetic_order": "none"}, "notes_on_the_results": {"notes": ["Charges from +3 to −3 were calculated, in a supercell of 84 atoms whose images lie 10.2 Å apart. There, at one mean-value k-point, away from Γ, VASP relaxed 49 defect structures with PBEsol, and then, with r²SCAN, the best at each charge that the defect held. A relaxation stops, often at its first step in the second functional, once it is predicted to gain under 4 meV more in the first or 8 meV in the second, and that gain is counted. One that runs out of steps may have up to 50 meV left. The size correction (after Kumagai and Oba) uses a static permittivity of 10.5.", "VASP then ran HSE06 on five of the defect's structures and on the perfect cell, with the atoms held. Those are the states that were stable in r²SCAN or might become so, and the hybrid hasn't tested any other charge. The valence-band top is the perfect cell's highest level, moved by r²SCAN's step from its k-point to the true top, and the gap of 4.4 eV is HSE06's by our DFT code.", "As the Fermi level rises through the gap, the defect's charge seems to go from +2 to +1, then −2, then −3. (+2/+1) isn't settled, and came out 0.61 eV above the valence-band top and 3.79 eV below the conduction-band bottom. (+1/−2) isn't settled: at a charge of −1, a further hole may well be held like the one before it, but this method can't show by how much. The charge of +1 may not be stable at all, since the state at a charge of −1 may lie lower. (−2/−3) lies 2.13 eV above the valence-band top and 2.27 eV below the conduction-band bottom.", "Counting from the valence-band top, the study from r²SCAN's energies, in the same gap, has (+2/+1) at 0.84 eV; (+1/−2) unsettled at 1.49 eV; (−2/−3) at 2.64 eV. That study's energy at a charge of −2 isn't plain r²SCAN's, whose self-interaction tends to spread a carrier. The trapped hole's energy is taken from its orbital, as calculated in the same structure without that carrier. Not all of that study's levels are settled.", "At a charge of −3, its 6 nearest O (at first 1.99 Å away) move about 0.2 Å outwards. At a charge of −2, with one unpaired electron and 79% of the atoms' spin on one O, its 6 nearest O (at first 1.99 Å away) move about 0.2 Å outwards. At a charge of +1, one O atom nearby moves 1.7 Å, into the empty site, and then has 2 O at 1.50 Å. At a charge of +2, with one unpaired electron and 70% of the atoms' spin on one O, one O atom nearby moves 2.0 Å, into the empty site, and then has 2 O at 1.45 to 1.50 Å.", "At a charge of +1, HSE06 leaves a force of 1.6 eV/Å, net of any in the perfect cell, on an atom, so that state might gain up to some tenths of an eV by relaxing. With self-interaction taken out, the study in r²SCAN traps a hole 2.64 eV from the valence-band top, at a charge of −2. Methods can differ by half an eV or more on such a carrier, even on one structure.", "These further numbers aren't settled. By HSE06's own states, at +2, +1, −2 and −3, (+1/−2) lies 1.73 eV above the valence-band top.", "The study in r²SCAN has these doubts, which the hybrid hasn't tested. With the Fermi level at the valence-band top, Zn on Ga's site and a distant vacancy of Zn together cost 1.3 eV less, so there this vacancy may turn into such a pair.", "HSE06 often makes so wide a gap too narrow, by a few tenths of an eV or, in the widest, by over 2 eV, so levels may lie further from one edge or both than is given, and one just inside the true gap may be missed.", "The remaining notes are on the crystal's structure and ground state.", "Learned potentials relaxed some other structures of this formula and put them higher, and DFT didn't calculate them, so one may still be lower."]}, "run_times": {"this_property": ["Our DFT code, r²SCAN single point (14 atoms, 4×4×4 k-mesh): 5 s on 4 vCPUs (Intel Xeon Platinum 8259CL).", "Our DFT code, HSE06 single point with band energies (14 atoms, 4×4×4 k-mesh, bands at 1 k-point): 22 s on 16 vCPUs (AMD EPYC).", "Our DFT code, r²SCAN single point with band energies (14 atoms, 5×5×5 k-mesh, bands at 4 k-points): 6 s on 4 vCPUs (AMD EPYC).", "Our DFT code, r²SCAN DFPT Γ-point phonons, permittivity and Born charges with their ground state (14 atoms, 4×4×4 k-mesh, further k-points of its own for the field's response): 13 s on 16 vCPUs (AMD EPYC).", "pydefect, finite-size charge corrections, 67 runs: 1 to 3 s each on 4 vCPUs, summing to 2.6 min.", "Its runs, timed or not, include those on the perfect crystal, and the semilocal search for the defect's structures."]}}